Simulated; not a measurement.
{"formula": "Sc3Ru3Sn2Si", "space_group": "P-62m", "property": "Mössbauer parameters", "of": {"nucleus": "119Sn"}, "method": {"name": "r²SCAN", "program": "dft", "known_error": "In our tests its isomer shifts missed 27 measured ones by 0.12 mm/s on average, and its splittings were typically a quarter off, and too large for tin(II)."}, "notes": ["The parameters are for atoms at rest. Velocities are for the γ ray of 23.87 keV. The splitting has the sign of eQVzz, for the excited level's tabulated quadrupole moment Q of −132 mb (Stone, IAEA, INDC(NDS)-0833, 2021).", "The isomer shift is against CaSnO₃ or SnO₂, from the density at the nucleus by a straight line that is fitted to the measured shifts of 27 sites. How well it ranks similar crystals hasn't been tested.", "Spin–orbit coupling is left out, which can move the gradients at and beside Sn. In our tests it moved some heavy elements' by next to nothing, and Bi's in Bi₂Se₃ by over half."], "structure": {"cell": {"a": 7.264, "c": 3.446}, "sites": [["Sc", "3f", 0.3739, 0, 0], ["Ru", "3g", 0.7649, 0, 0.5], ["Sn", "2d", "1/3", "2/3", 0.5], ["Si", "1a", 0, 0, 0]], "relaxed_in": "r²SCAN", "starting_structure": "a guess, made by putting other elements into another crystal's structure, and relaxing or resizing it with learned potentials"}, "values": {"sites": {"Sn": {"isomer_shift_mm_per_s": 1.75, "quadrupole_splitting_mm_per_s": -0.8, "Vzz_1e21_V_per_m2": 9.66, "asymmetry": 0, "Vzz_axis": "along c"}}}, "ground_state": {"method": "r²SCAN", "program": "dft", "energy_above_hull_meV_per_atom": 0, "magnetic_order": "none"}, "notes_on_the_results": {"notes": ["By Löwdin's projections, Sn's valence shell holds 1.35 s and 3.23 p electrons, of which the p orbital along the axis of Vzz holds 0.99 electrons, and the two across it 1.12 each on average. These counts move charge from anions to cations, so they compare only between sites with like neighbours, and to about 0.03 electron. In our tests an imbalance of under 0.2 electron followed the gradient poorly. In a few test crystals an s electron was worth about +3.6 mm/s of shift, and a p electron −0.4."]}, "run_times": {"this_property": ["r²SCAN single point with electric field gradients (9 atoms, 3,456 k-points): 20 s on 16 vCPUs (AMD EPYC).", "r²SCAN single point with electric field gradients (9 atoms, 1,458 k-points): 35 s on 4 vCPUs (AMD EPYC).", "r²SCAN single point (9 atoms, 686 k-points): 38 s on 4 vCPUs (AMD EPYC).", "Together these used 10 vCPU-minutes."]}}